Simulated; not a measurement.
{"formula": "SrAg2GeS4", "space_group": "I222", "property": "electronic permittivity and Born charges", "method": {"name": "HSE06 perturbation theory, with the ions held, on the structure from r²SCAN", "program": "dft", "known_error": "In our tests of HSE06 on 19 crystals without moments, the electronic permittivity was typically 2% from the measured one, and at worst 35% too low."}, "notes": ["The indices and the reflectance, at normal incidence, hold well below the gap and above the vibrations, and the polarisability is by Clausius and Mossotti's relation. A single permittivity is a mean over directions, and the single index and the reflectance follow from the mean electronic permittivity. The principal indices are listed lowest first, and the birefringence is their spread.", "Tensors have x along a and y in the plane of a and b, and a Born tensor is that of the atom at its site's listed position, with a row for each direction of the field.", "The structure's stability wasn't tested in HSE06.", "The remaining notes are on the crystal's structure and ground state.", "r²SCAN puts Cu's and Ag's filled d levels too high, so such a compound's gap is typically 0.6 to 1.1 eV too narrow, and can close."], "caution": "Some of these results are doubtful; see the notes after them.", "values": {"electronic_permittivity": 5.67, "refractive_index": 2.38, "principal_refractive_indices": [2.259, 2.408, 2.473], "birefringence": 0.214, "reflectance_below_the_gap": 0.167, "electronic_polarisability_Å3_per_formula_unit": 26.3, "electronic_permittivity_tensor": [[6.12, 0, 0], [0, 5.8, 0], [0, 0, 5.1]], "born_charges_e": [{"site": "Ag", "mean": 1.08, "tensor": [[1.29, -0.09, 0], [-0.22, 1.33, 0], [0, 0, 0.62]]}, {"site": "Sr", "mean": 2.73, "tensor": [[2.42, 0, 0], [0, 2.77, 0], [0, 0, 2.99]]}, {"site": "Ge", "mean": 2.83, "tensor": [[2.97, 0, 0], [0, 2.51, 0], [0, 0, 3.01]]}, {"site": "S", "mean": -1.93, "tensor": [[-1.99, 0.49, 0.11], [0.32, -1.98, -0.3], [0.04, -0.33, -1.81]]}]}, "structure": {"cell": {"a": 6.799, "b": 6.93, "c": 7.682}, "sites": [["Ag", "4i", 0, 0, 0.3013], ["Sr", "2b", 0.5, 0, 0], ["Ge", "2d", 0, 0.5, 0], ["S", "8k", 0.189, 0.3126, 0.8355]], "relaxed_in": "r²SCAN", "starting_structure": "a calculated one, made by putting other elements into a structure from the Materials Project or the Crystallography Open Database and relaxing it with the learned potential PET-OMat"}, "ground_state": {"method": "r²SCAN", "program": "dft", "energy_above_hull_meV_per_atom": 0, "magnetic_order": "none"}, "notes_on_the_results": {"notes": ["Where the gap without exact exchange is narrow or closed, as it is here, HSE06's electronic permittivity can be far off."]}, "run_times": {"this_property": ["HSE06 single point (8 atoms, 4×4×4 k-mesh): 21 s on 16 vCPUs (AMD EPYC).", "HSE06 DFPT permittivity and Born charges with their ground state (8 atoms, 4×4×4 k-mesh, further k-points of its own for the field's response): 66 s on 32 vCPUs (AMD EPYC).", "Together these used 41 vCPU-minutes."]}}